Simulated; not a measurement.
{"formula": "MoNi12Ga3", "space_group": "P4/mmm", "property": "electric field gradients and quadrupole couplings", "method": {"name": "r²SCAN", "program": "our DFT code", "known_error": "In our tests on 74 crystals, none a known magnet or with a U, 83 quadrupole couplings lay typically 10% from the measured ones, but small ones can be far off, and in four salts with nearly degenerate d orbitals Fe's Mössbauer splittings were mostly 1.6 to 3 times too large."}, "notes": ["The gradients are for atoms at rest. Vzz is the tensor's principal value of largest size. A coupling is the size of eQVzz/h, for the isotope's tabulated quadrupole moment Q (Stone, IAEA, INDC(NDS)-0833, 2021). A site's number counts its element's sites in the structure's order.", "The gradients are those of the magnetic state, whose order, uneven filling of the orbitals or slight distortion can give a site a gradient or an asymmetry that the structure's symmetry forbids. Where it makes a site's atoms differ, the largest is given. An NQR line leaves out the hyperfine field of that order, which would split it."], "caution": "Some of these results are doubtful; see the notes after them.", "values": {"sites": {"Mo": {"Vzz_1e21_V_per_m2": 3.89, "asymmetry": 0.0, "isotope": "95Mo", "quadrupole_coupling_size_MHz": 2.07, "highest_NQR_line_MHz": 0.621}, "Ni1": {"Vzz_1e21_V_per_m2": -3.31, "asymmetry": 0.0, "isotope": "61Ni", "quadrupole_coupling_size_MHz": 13.0, "highest_NQR_line_MHz": 6.49}, "Ni2": {"Vzz_1e21_V_per_m2": -0.75, "asymmetry": 0.0, "isotope": "61Ni", "quadrupole_coupling_size_MHz": 2.93, "highest_NQR_line_MHz": 1.46}, "Ni3": {"Vzz_1e21_V_per_m2": -3.38, "asymmetry": 0.0, "isotope": "61Ni", "quadrupole_coupling_size_MHz": 13.2, "highest_NQR_line_MHz": 6.61}, "Ni4": {"Vzz_1e21_V_per_m2": -3.66, "asymmetry": 0.28, "isotope": "61Ni", "quadrupole_coupling_size_MHz": 14.3, "highest_NQR_line_MHz": 7.26}, "Ni5": {"Vzz_1e21_V_per_m2": -2.29, "asymmetry": 0.32, "isotope": "61Ni", "quadrupole_coupling_size_MHz": 8.97, "highest_NQR_line_MHz": 4.56}, "Ga1": {"Vzz_1e21_V_per_m2": 0.06, "asymmetry": 0.0, "Vzz_axis": "along c", "isotope": "69Ga", "quadrupole_coupling_size_MHz": 0.251, "highest_NQR_line_MHz": 0.125}, "Ga2": {"Vzz_1e21_V_per_m2": 0.53, "asymmetry": 0.0, "Vzz_axis": "along c", "isotope": "69Ga", "quadrupole_coupling_size_MHz": 2.17, "highest_NQR_line_MHz": 1.09}}}, "structure": {"cell": {"a": 3.557, "c": 14.146}, "sites": [["Mo", "1a", 0, 0, 0], ["Ni", "1c", 0.5, 0.5, 0], ["Ni", "1d", 0.5, 0.5, 0.5], ["Ni", "2h", 0.5, 0.5, 0.2504], ["Ni", "4i", 0, 0.5, 0.1251], ["Ni", "4i", 0, 0.5, 0.3764], ["Ga", "1b", 0, 0, 0.5], ["Ga", "2g", 0, 0, 0.2551]], "relaxed_in": "r²SCAN", "starting_structure": "a calculated one from the Alexandria database"}, "ground_state": {"method": "r²SCAN", "program": "our DFT code", "energy_above_hull_meV_per_atom": 0, "magnetic_order": "ferromagnetic", "kind_of_order_is_decided_in_this_method": false}, "notes_on_the_results": {"notes": ["By Löwdin's projections, Ga1's p orbital along the axis of Vzz holds 0.86 electrons, and the two across it 0.87 each on average; Ga2's p orbital along the axis of Vzz holds 0.90 electrons, and the two across it 0.88 each on average. These counts move charge from anions to cations, so they compare only between sites with like neighbours, and to about 0.03 electron. In our tests an imbalance of under 0.2 electron followed the gradient poorly.", "The gradient at Ni1, Ni2, Ni3, Ni4 and Ni5 is less sure than the known error says. In our repeats of gradients over 0.3 × 10²¹ V/m² that passed our other checks, our DFT code's and VASP's sizes differed by over a quarter at 17 of 48 sites of Ni and 12 of 44 of Ir, against 4% of all others.", "At Mo, Ni1, Ni2, Ni3, Ni4 and Ni5, a coarser mesh of k-points may change the gradient by up to a quarter, or by 0.04 × 10²¹ V/m² where it is small.", "The remaining notes are on the crystal's structure and ground state.", "The magnetic order is undecided, since the lowest states are too close to rank with confidence. DFT often gives a metal weak moments that the real one lacks, so this one's may not be real."]}, "run_times": {"this_property": ["Our DFT code, r²SCAN single point with electric field gradients, 2 runs (16 atoms, spin-polarised): 23 s (484 k-points) and 83 s (972 k-points) on 16 vCPUs.", "Our DFT code, r²SCAN single point (16 atoms, 1,352 k-points, spin-polarised): 91 s on 16 vCPUs (AMD EPYC).", "Together these used 53 vCPU-minutes."]}}